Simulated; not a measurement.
{"formula": "CaZrSi2O7", "space_group": "C2", "property": "orbital make-up of the electronic states", "method": {"name": "r²SCAN, with Löwdin's projections of the states", "program": "our DFT code", "known_error": "In our tests on 61 crystals, our DFT code and VASP agreed within 0.05 eV on a centre and 1 point on a share nine times in ten, but another choice of orbitals often changes a share by 10 to 60% of itself, and typically moves a centre by 0.1 eV, or by 0.3 for an early metal's d and 0.7 for a metal's p."}, "notes": ["Our DFT code projects the states on free atoms' orbitals, made orthogonal by Löwdin's method, and our own script averages over energy, so counts and shares are approximate.", "A shell's centre is the mean energy of the middle 80% of its filled states, over all its element's atoms, and its marks are the means around their 10% and 90% points. Its count includes its share of the bonds, so a formally empty shell has one too.", "What a shell has below the lowest energy that is counted, as in the 2s bands of N, O and F, is left out, so its count can be short.", "Energies are from the valence-band top, and states are counted down to −12 eV. A shell may have gaps between its marks, so its centre is a mean and needn't be a level. Weight in a distant band can pull a mark far out, and the centre too.", "The shares of the highest filled and the lowest empty state are means over any states that are degenerate with them. Those within 0.3 eV can differ, since a flatter band nearby can outweigh that state.", "The rest of the states lies in shells that aren't named, such as most elements' outer s, or in no orbital, as between the atoms. Most metals' empty p shells aren't projected on, so their neighbours' counts and shares take in part of that weight.", "The empty d shell of Ca is projected on for the shares, and not for the counts.", "The d shell of Ca is wide enough to take in part of the neighbours' states, so its weight in the filled states can be too high.", "The remaining notes are on the crystal's structure and ground state.", "The gap in r²SCAN is typically 20 to 30% too narrow, by our tests."], "values": {"filled_shells": {"Zr 4d": {"electrons_per_atom": 1.7, "centre_eV": -3.21, "lower_mark_eV": -5.2, "upper_mark_eV": -1.1}, "Si 3p": {"electrons_per_atom": 0.9, "centre_eV": -3.93, "lower_mark_eV": -5.8, "upper_mark_eV": -2.0}, "O 2p": {"electrons_per_atom": 5.1, "centre_eV": -2.26, "lower_mark_eV": -5.1, "upper_mark_eV": -0.4}}, "shares_within_0.3_eV_of_the_valence_band_top_percent": {"O 2p": 97, "Ca 3d": 1, "Zr 4d": 1, "the rest": 1}, "shares_within_0.3_eV_of_the_conduction_band_bottom_percent": {"Zr 4d": 79, "O 2p": 11, "Ca 3d": 3, "Si 3p": 3, "the rest": 5}, "shares_of_the_highest_filled_state_percent": {"O 2p": 98, "the rest": 1}, "shares_of_the_lowest_empty_state_percent": {"Zr 4d": 76, "O 2p": 11, "Ca 3d": 8, "Si 3p": 1, "the rest": 4}}, "structure": {"cell": {"a": 6.855, "b": 8.678, "c": 4.69, "beta": 101.54}, "sites": [["Ca", "2a", 0, 0, 0], ["Zr", "2a", 0, 0.6087, 0], ["Si", "4c", 0.213, 0.2859, 0.4184], ["O", "2b", 0, 0.2338, 0.5], ["O", "4c", 0.1246, 0.7929, 0.2805], ["O", "4c", 0.1907, 0.447, 0.2367], ["O", "4c", 0.2353, 0.6467, 0.7878]], "relaxed_in": "r²SCAN", "starting_structure": "a measured one from the Crystallography Open Database"}, "ground_state": {"method": "r²SCAN", "program": "our DFT code", "energy_above_hull_meV_per_atom": 9, "magnetic_order": "none"}, "run_times": {"this_property": ["Our DFT code, r²SCAN single point with density of states, 2 runs (11 atoms, 150 k-points, 1,452-point k-mesh for the density of states): 40 to 42 s each on 16 vCPUs.", "Of these, the runs added for the analysis of the shells used 11 vCPU-minutes.", "Of these, the runs added for the analysis of the band edges used 11 vCPU-minutes."]}}